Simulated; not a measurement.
{"formula": "Sc6Co2Ir", "space_group": "Immm", "property": "relaxed structure and formation energy", "method": {"name": "r²SCAN", "program": "dft", "known_error": "On magnetic metals in our tests, it missed measured formation enthalpies by 0.08 eV per atom and volumes by 2% on average. Its competing phases and elements may have used any of our builds. Put on one zero, their energies agreed within 0.13 meV per atom in nine of ten, but about one magnetic run in fifty ended in another state."}, "notes": ["A learned potential took the relaxation's first steps, and DFT finished it. No distortion of lower symmetry was looked for, except any that an order of spins or orbitals brings, so the crystal may be unstable against one.", "The values with spin–orbit coupling rest on a further run, with no atom moved and the spins started along c. All the others leave it out.", "The hull is built from a list of measured and predicted phases of these elements, in the same method. Most of those were relaxed by a learned potential and then loosely by DFT, which in a few left the potential's cell as it was.", "In our tests the cohesive energies of 22 transition metals missed by 0.4 eV per atom on average, and a compound carries its elements' errors in proportion.", "The states at the Fermi level are averaged over about 0.1 eV.", "A label such as Sc1 counts that element's sites, in the structure's order.", "The formation energy is relative to hcp Sc (ferromagnetic in r²SCAN, unlike the real metal; the moments lower that metal by about 40 meV per Sc atom), ferromagnetic fcc Co (lower in r²SCAN than its usual form) and fcc Ir.", "Our list of phases has no other structure of this formula, so none was compared.", "r²SCAN puts the magnetic metals Cr, Fe and Co too low in energy beside many of their compounds, so one that has been made can seem unstable, most of all where that element is among its competing phases. In our tests, the formation energies of CoSb, Co₂P, Zr₂Co, HfCo₂, FeGe, FeSi and Cr₃Si lay about 0.1 to 0.2 eV per atom above measured ones, but those of Pt's alloys with Cr or Fe (CrPt₃, FePt, FePt₃ and Fe₃Pt) lay about as far below.", "r²SCAN can give a metal moments that are too large, or that the real one lacks, and can choose the wrong order."], "structure": {"cell": {"a": 8.632, "b": 8.846, "c": 8.808}, "sites": [["Sc", "8l", 0, 0.1966, 0.1724], ["Sc", "8m", 0.3087, 0, 0.2567], ["Sc", "8n", 0.3205, 0.262, 0], ["Co", "4e", 0.1523, 0, 0], ["Co", "4i", 0, 0, 0.3802], ["Ir", "2b", 0, 0.5, 0.5], ["Ir", "2d", 0.5, 0, 0.5]], "relaxed_in": "r²SCAN", "before_relaxation": {"source": "a calculated one from the Alexandria database", "space_group": "Immm", "cell": {"a": 8.625, "b": 8.789, "c": 8.909}, "sites": [["Sc", "8l", 0, 0.1966, 0.1733], ["Sc", "8m", 0.3085, 0, 0.2542], ["Sc", "8n", 0.3205, 0.265, 0], ["Co", "4e", 0.1542, 0, 0], ["Co", "4i", 0, 0, 0.3785], ["Ir", "2b", 0, 0.5, 0.5], ["Ir", "2d", 0.5, 0, 0.5]]}}, "values": {"formation_energy_eV_per_atom": -0.386, "energy_above_hull_meV_per_atom": 56, "cohesive_energy_eV_per_atom": 4.91, "band_gap_eV": 0.0, "states_at_fermi_level_per_eV_per_atom": 0.74, "unenhanced_sommerfeld_coefficient_mJ_per_K2_per_mol_of_atoms": 1.75, "density_g_per_cm3": 5.73, "volume_Å3_per_atom": 18.68, "magnetic_order": "antiferromagnetic", "kind_of_order_is_decided_in_this_method": true, "net_moment_μB_per_formula_unit": 0.0, "formation_energy_with_spin_orbit_eV_per_atom": -0.384, "band_gap_with_spin_orbit_eV": 0.0, "states_at_fermi_level_with_spin_orbit_per_eV_per_atom": 0.75, "dimensions_of_bonding": 3, "is_polar": false, "nearest_neighbours_Å": {"Co–Co": 2.11, "Sc–Co": 2.53, "Sc–Ir": 2.71}, "neighbours": {"Sc1": "3 Co (1 at 2.53 and 2 at 2.66 Å), 9 Sc at 3.04 to 3.30 Å and 1 Ir at 3.08 Å", "Sc2": "2 Co at 2.63 and 2.88 Å, 2 Ir at 2.71 and 2.80 Å and 9 Sc at 3.20 to 3.30 Å", "Sc3": "3 Co (1 at 2.74 and 2 at 2.82 Å), 2 Ir at 2.79 and 3.48 Å and 9 Sc at 3.10 to 3.30 Å", "Co1": "1 Co at 2.63 Å, 8 Sc (2 at 2.63, 4 at 2.66 and 2 at 2.74 Å) and 1 Ir at 3.00 Å", "Co2": "1 Co at 2.11 Å and 8 Sc (2 at 2.53, 4 at 2.82 and 2 at 2.88 Å)", "Ir1": "8 Sc (4 at 2.79 and 4 at 2.80 Å) and 2 Co at 3.00 Å", "Ir2": "12 Sc (4 at 2.71, 4 at 3.08 and 4 at 3.48 Å) [distorted icosahedron]"}, "lowest_mixture_of_other_formulas": [{"formula": "ScCo", "space_group": "Pm-3m", "share_of_atoms": 0.444, "formation_energy_eV_per_atom": -0.295, "structure_is_from": "the Materials Project"}, {"formula": "Sc11Ir4", "space_group": "Fm-3m", "share_of_atoms": 0.417, "formation_energy_eV_per_atom": -0.746, "structure_is_from": "the Materials Project"}, {"formula": "Sc", "share_of_atoms": 0.139}], "energy_above_that_mixture_meV_per_atom": 56}, "run_times": {"relaxation_and_ground_state": ["The learned potential PET-OMat, first guess at the structure, which DFT may not use (18 atoms): 13 s on 4 vCPUs (AMD EPYC).", "r²SCAN single point (18 atoms, 3×3×3 k-mesh, spin-polarised): 27 s on 4 vCPUs (AMD EPYC).", "r²SCAN single point, 16 runs: from 10 s (18 atoms, 192 k-points, light settings) to 2.0 min (36 atoms, 96 k-points, spin-polarised, light settings) on 16 vCPUs, summing to 16 min.", "r²SCAN relaxation, 2 runs (spin-polarised, 5 steps): 34 s (18 atoms, 108 k-points) and 2.4 min (36 atoms, 128 k-points) on 16 vCPUs (AMD EPYC).", "r²SCAN single point, 7 runs (spin-polarised, light settings): from 93 s to 3.0 min (both of those: 36 atoms, 96 k-points) on 16 vCPUs (AMD EPYC), summing to 16 min.", "r²SCAN single point with band energies (36 atoms, 128 k-points, bands at 95 k-points, spin-polarised): 4.3 min on 16 vCPUs (Intel Xeon).", "r²SCAN single point with density of states (36 atoms, 36 k-points, 288-point k-mesh for the density of states, spin-polarised): 1.9 min on 16 vCPUs (Intel Xeon).", "r²SCAN+SOC single point with density of states (36 atoms, 36 k-points, 288-point k-mesh for the density of states): 6.0 min on 16 vCPUs (AMD EPYC).", "Together these used 13 vCPU-hours."]}}